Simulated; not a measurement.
{"formula": "Sr2Pd4InSb3", "space_group": "P-4m2", "property": "plasma frequency and Fermi velocity", "method": {"name": "r²SCAN", "program": "The DFT code and BoltzTraP2 26.3.1", "known_error": "In our tests on 28 metals, its plasma frequencies missed the measured ones by 13% in the median and were mostly too high, most of all in the magnets Fe and FeSn, at 1.7 and 2.6 times the measured."}, "notes": ["BoltzTraP2 interpolated the bands from 1470 irreducible k-points. The sums over the Fermi surface are at 300 K, without spin–orbit coupling. The plasma frequency is Drude's, unscreened. All electrons are taken to have one mean free path λ, which isn't calculated. Correlations that make electrons heavier are left out."], "structure": {"cell": {"a": 4.606, "c": 10.932}, "sites": [["Sr", "2g", 0, 0.5, 0.2407], ["Pd", "1a", 0, 0, 0], ["Pd", "1b", 0.5, 0.5, 0], ["Pd", "2g", 0, 0.5, 0.6317], ["In", "1c", 0.5, 0.5, 0.5], ["Sb", "1d", 0, 0, 0.5], ["Sb", "2g", 0, 0.5, 0.873]], "relaxed_in": "r²SCAN", "starting_structure": "a calculated one from the Alexandria database"}, "values": {"plasma_frequency_eV": 4.62, "rms_fermi_velocity_1e5_m_per_s": 6.07, "resistivity_times_mean_free_path_1e-16_ohm_m2": 14.5, "lowest_plasma_frequency_eV": 3.85, "highest_plasma_frequency_eV": 4.96, "resistivity_times_mean_free_path_along_best_axis_1e-16_ohm_m2": 12.5, "resistivity_times_mean_free_path_along_worst_axis_1e-16_ohm_m2": 21.0}, "ground_state": {"method": "r²SCAN", "program": "dft", "energy_above_hull_meV_per_atom": 5, "magnetic_order": "none"}, "notes_on_the_results": {"notes": ["The plasma frequency is 4.96 eV in the ab plane and 3.85 along c, with a root mean square of 4.62. On their own k-mesh, these sums have 0.51 states per eV and atom at the Fermi level.", "The resistivity times λ is 12.5 × 10⁻¹⁶ Ω m² in the ab plane and 21.0 along c, with a harmonic mean of 14.5."]}, "run_times": {"this_property": ["r²SCAN single point with band energies (10 atoms, 196 k-points, bands at 40 k-points): 28 s on 4 vCPUs (AMD EPYC).", "r²SCAN single point with band energies, 9 runs (10 atoms, 196 k-points): from 16 s (bands at 228 k-points) to 48 s (bands at 320 k-points) on 16 vCPUs (AMD EPYC), summing to 5.1 min.", "BoltzTraP2, band interpolation and Boltzmann transport, 5 runs (10 atoms): from 4 s (6 bands, 40 irreducible k-points) to 14 s (7 bands, 1,470 irreducible k-points) on 4 vCPUs (AMD EPYC), summing to 32 s.", "Together these used 85 vCPU-minutes."]}}